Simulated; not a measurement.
{"formula": "RbBF4", "space_group": "Pnma", "property": "large polarons", "method": {"name": "r²SCAN, by Fröhlich's model and Feynman's solution of it, from the band masses, the Born charges and the vibrations at Γ", "program": "our DFT code", "known_error": "In our tests on six simple semiconductors and halides, the electrons' coupling lay within 20% of the value that follows from measurements in five (listed by Devreese, arXiv:cond-mat/0004497) and was half of it in CuCl (whose measured phonon we took from memory), and holes, edges of d or f bands and compounds of Pb, Bi or Po weren't tested."}, "notes": ["Masses are in electron masses, at the polar phonons' energy from each band edge, and α is the Fröhlich coupling. The model leaves out short-range forces, which can trap a carrier whatever its α.", "Here k is in the reciprocal vectors of the cell that is given.", "The remaining notes are on the crystal's structure and ground state.", "The gap of a halide in r²SCAN is typically 25 to 35% too narrow, by our tests."], "caution": "The crystal's structure or ground state is in some doubt; see the notes after the results.", "structure": {"cell": {"a": 9.089, "b": 5.514, "c": 7.246}, "sites": [["Rb", "4c", 0.1858, 0.25, 0.1601], ["B", "4c", 0.0617, 0.25, 0.6934], ["F", "4c", 0.173, 0.25, 0.5599], ["F", "4c", 0.4228, 0.25, 0.8882], ["F", "8d", 0.0772, 0.0428, 0.8057]], "relaxed_in": "r²SCAN", "starting_structure": "a calculated one from the Materials Project"}, "values": {"electron_frohlich_coupling": 6.58, "electron_polaron_binding_meV": null, "electron_polaron_mass_m_e": null, "hole_frohlich_coupling": null, "hole_polaron_binding_meV": null, "hole_polaron_mass_m_e": null, "mean_longitudinal_polar_phonon_meV": 27}, "ground_state": {"method": "r²SCAN", "program": "our DFT code", "energy_above_hull_meV_per_atom": 0, "magnetic_order": "none"}, "notes_on_the_results": {"notes": ["ε∞ is 1.83 and ε₀ is 4.89, and 1/ε∞ − 1/ε₀, as a mean over directions, is 0.340. The longitudinal polar modes that screen most lie between 9 and 142 meV. One mean stands for them only roughly.", "Electrons, at Γ: the conductivity mass is 0.57, and α uses ⟨√m⟩² = 0.57. Summed over the polar modes, α is 6.58, and with a mean phonon of 27 meV the length √(ħ/2mω) is 15.8 Å. The polaron is bound by 200 meV, and its mass is 5.9. The polaron's binding and mass count as no value, since so strongly coupled a carrier may well trap itself and hop, which a large polaron's model doesn't describe.", "Holes, at a point near k = (0, 0, 0.33): their bands are flat in some direction, so they have no mass, and the model doesn't apply.", "The remaining notes are on the crystal's structure and ground state.", "Only estimates put some other structures of this formula higher, so one may still be lower. They rest partly on a stored DFT result in ABINIT's r²SCAN, shifted by a fit to the scale of our DFT code's r²SCAN, and partly on a structure that a learned potential relaxed, and DFT didn't."]}, "run_times": {"this_property": ["Our DFT code, r²SCAN DFPT Γ-point phonons, permittivity and Born charges with their ground state (24 atoms, 36 k-points, further k-points of its own for the field's response): 49 s on 16 vCPUs (AMD EPYC).", "Our DFT code, r²SCAN single point with band energies, 4 runs (24 atoms, 36 k-points): from 7 s (bands at 18 k-points) to 17 s (bands at 106 k-points) on 16 vCPUs (AMD EPYC), summing to 44 s.", "Our DFT code, r²SCAN single point with band energies (24 atoms, 36 k-points, bands at 1 k-point): 12 s on 4 vCPUs (AMD EPYC).", "Together these used 26 vCPU-minutes."]}}